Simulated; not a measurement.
{"property": "adsorption energy", "adsorbate": "MeOH", "adsorbate_name": "methanol", "adsorbate_formula": "CH4O", "surface": "bare Au(111)", "series": ["Adsorption of water and the alcohols, ROH, on bare Au(111), changing the group R", "Adsorption of MeOH on the close-packed faces of bare metals, changing the metal"], "definition": "The energy of the slab with one adsorbate, less those of the relaxed clean slab and the free adsorbate, so that a negative one means binding. It has no zero-point, thermal or spin–orbit term.", "method": "Plane-wave PAW DFT, with a dipole correction and Gaussian smearing of 0.2 eV, extrapolated to none. r²SCAN+rVV10 relaxed the slabs at a cutoff of 570 eV with a shifted 2×2 mesh, and their energies are single points with a shifted 4×4 mesh. rev-vdW-DF2 and vdW-DF2 each relaxed the lowest structure and its references again, with no search of its own (so a looser form may be lower in it) and with the slab scaled to its own lattice, at 510 eV (570 for vdW-DF2). The free adsorbate is in a box, at Γ with 0.01 eV of smearing. The DFT code's cutoffs are the middle of a smooth edge, and its single points have its search for lower electronic states. The slab's runs have no spin.", "slab": "The slab was cut from the bulk crystal, with 4 atomic layers. The lowest 2 are held at the bulk's places. Its cell has 64 Au, and one adsorbate on one side, which is 0.86 per nm².", "search": "The learned potential PET-MAD with D3 and another learned potential proposed poses from 208 starts and 48 further moves. DFT took a few steps in 10 trials, and went on to relax 4. The search was for the whole molecule, and didn't look for its reactions, whose products may lie much lower. Starts were put in contact, so a barrier may lie between the gas and a structure here.", "known_errors": "Against 16 measured energies of NH₃ and small organic molecules on Cu, Ag, Au and Pt, r²SCAN+rVV10 failed our check. It missed them by 0.22 eV on average (31% of their mean), always binding too strongly, and changes between like cases by 0.22 eV (42%). The other methods' errors in the energies were 11% in rev-vdW-DF2, 34% in vdW-DF2 and 55% in RPBE (4 cases). Against the RPA on its own structures, on Cu, Ru, Mo and TiN, r²SCAN+rVV10 bound molecules more strongly by 0.42 eV on average (44%, in 38 cases), and atoms and radicals by 0.45 eV (12%, in 17). rev-vdW-DF2 did so by 21% and 13%. In 70 random cases, two searches that were at least as thorough as this one differed by over 0.05 eV in five (by up to 1.2 eV, or about 50%), and in a sixth only one of them found a minimum with the molecule whole. So a lower structure is missed in a few per cent or more. In 25 cases, 1.3 to 2 times the area moved the energy by 0.02 eV on average (1%), and 0.19 at most. On ten metallic faces two more held layers moved CO's and O's energies by 0.06 eV on average (2%), and by 0.13 at most.", "notes": ["The slab lacks the real face's herringbone reconstruction."], "adsorption_energy_eV": {"r²SCAN+rVV10": -0.47, "rev-vdW-DF2": -0.36, "vdW-DF2": -0.32}, "agreement": "The 3 functionals agree on the sign. They span 0.15 eV, or 32% of r²SCAN+rVV10's value.", "in_r²SCAN+rVV10": {"geometry": {"about": "A bond here is a distance within 0.4 Å of the sum of two covalent radii, or 0.3 Å with H, and a partial one within about 0.7 Å.", "binding": "Its O is near enough to the surface's Au for a long or partial bond.", "bonds_to_the_surface": {"adsorbate O (which had bonds to 1 C and 1 H) to surface Au": {"ang": [2.57], "bond_index_ICOBI": [0.09]}}, "height_of_its_lowest_O_over_the_outermost_Au_ang": 2.55, "its_most_changed_bonds_free_and_adsorbed_ang": {"C–O": [[1.42, 1.431]], "O–H": [[0.96, 0.965]], "C–H": [[1.095, 1.092], [1.095, 1.096], [1.088, 1.089]]}, "angles_free_and_adsorbed_deg": {"at its bonded O": [[108.1], [108.7]]}, "largest_move_in_the_slab_but_for_H_ang": {"Au": 0.02}, "shortest_distance_to_its_periodic_images_ang": 8.91}, "parts_of_the_energy_eV": {"straining_the_slab": 0.01, "straining_the_adsorbate": 0.0, "joining_the_two_in_those_shapes": -0.48}, "rVV10's_term_within_the_whole_eV": -0.21, "bader_charges_e": {"net_on_the_adsorbate's_atoms": 0.04, "at_its_closest_bonds_before_and_after": {"adsorbate O (which had bonds to 1 C and 1 H)": [-1.11, -1.1], "surface Au": [-0.03, 0.07]}}, "dipole_of_the_free_adsorbate_debye": 1.6, "work_function_clean_and_covered_eV": [5.26, 4.77], "d_band_centre_of_the_clean_site_from_the_fermi_level_eV": {"Au": -3.66}, "vibrations": {"about": "Harmonic and unscaled. The slab is fixed. Modes against the surface are rough, and those under 100 cm⁻¹ aren't listed.", "free_per_cm": [3829, 3113, 3035, 2982, 1507, 1494, 1472, 1373, 1172, 1082, 1041, 301], "adsorbed_per_cm": [3746, 3114, 3058, 2973, 1488, 1476, 1457, 1351, 1161, 1068, 1009, 432, 168, 144, 115], "change_of_zero_point_energy_on_adsorption_eV": 0.03}, "structure": {"about": "In Å, from the slab's nearest atom, with z along the outward normal.", "cell_ang": [[11.597, 0.0, 0.0], [-5.799, 10.044, 0.0], [0.0, 0.0, 24.0]], "adsorbate": ["C -0.91 0.82 3.19", "O 0.20 0.18 2.56", "H -0.71 0.97 4.26", "H -1.14 1.78 2.72", "H -1.77 0.16 3.07", "H 0.96 0.77 2.58"], "nearest_atoms_of_the_slab": ["Au 0.00 0.00 0.00", "Au -1.45 2.54 -0.01", "Au 1.46 2.53 0.00", "Au -2.91 0.01 0.00", "Au 2.92 0.01 0.00", "Au 1.47 -2.51 0.00", "Au -1.45 -2.51 0.00", "Au -4.34 2.52 0.01", "Au 0.01 5.04 0.01", "Au -2.89 5.04 0.01"]}}, "as_the_other_functionals_relaxed_it": {"rev-vdW-DF2": {"lattice_longer_by_percent": 0.8, "distance_from_its_O_to_Au_ang": 2.63}, "vdW-DF2": {"lattice_longer_by_percent": 6.2, "binding": "No atom of it is within bonding distance of the surface, and it has no ordinary hydrogen bond.", "distance_from_its_O_to_Au_ang": 2.77}}, "orbital_levels_from_the_vacuum_eV": {"about": "An empty level within 1.2 eV of the vacuum is left out.", "r²SCAN+rVV10": {"free_adsorbate": {"highest_filled": -6.6}}}, "runs_below": "They are those on the slab with its adsorbate, and any that ran out of memory. The references' had like inputs, and are left out with their warnings. The first steps were stopped after six on purpose, which the DFT code can call a failure.", "run_times": ["relaxations with a learned potential, and not DFT (70 atoms): 6 s on one shared H100.", "search for poses with the learned potential PET-MAD-S 1.6.0 and D3 (70 atoms): 901 s on 16 vCPUs (AMD EPYC).", "r²SCAN+rVV10 first steps from several poses in the DFT code, 3 runs (70 atoms): 473 to 1,177 s each on 8 vCPUs (AMD EPYC, Intel Xeon).", "r²SCAN+rVV10 relaxation, 3 runs (70 atoms): 325 to 657 s each on 8 vCPUs (AMD EPYC, Intel Xeon).", "r²SCAN+rVV10 forces at displaced structures, for vibrations, in the DFT code (70 atoms): 3,641 s on 8 vCPUs (Intel Xeon).", "r²SCAN+rVV10 single point (70 atoms): 1,599 s on 16 vCPUs (Intel Xeon).", "rev-vdW-DF2 relaxation (70 atoms): 198 s on 8 vCPUs (Intel Xeon).", "rev-vdW-DF2 single point (70 atoms): 68 s on 16 vCPUs (AMD EPYC).", "vdW-DF2 relaxation (70 atoms): 659 s on 8 vCPUs (Intel Xeon).", "vdW-DF2 single point (70 atoms): 214 s on 16 vCPUs (Intel Xeon)."]}